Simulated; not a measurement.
{"formula": "La2MnSnSe5", "space_group": "Cmc2_1", "property": "magnetic ordering temperature, exchange couplings and magnons", "method": {"name": "r²SCAN linear response, with a classical Monte Carlo", "program": "The DFT code and UppASD 6.0.2"}, "notes": ["The spins are turned slightly, with all the electrons free to relax, and the energy is mapped on E = −Σ J e·e over pairs of unit vectors, so a positive J favours parallel spins.", "The magnons are from linear spin-wave theory without anisotropy.", "The Curie–Weiss temperature is much rougher than an ordering temperature, and can have the wrong sign where couplings compete.", "A coupling's neighbours are the number of such pairs that an atom of its first site has, on average.", "With the same couplings, quantum spins S would have mean-field and Curie–Weiss temperatures (S + 1)/S times as large as these classical ones.", "The values leave out spin–orbit coupling.", "The remaining notes are on the crystal's structure and ground state.", "Without a U, the gap in r²SCAN+rVV10 of a compound with moments on an open d shell can be several times too narrow.", "r²SCAN+rVV10 can choose the wrong magnetic order, or give one to a crystal that really has none."], "caution": "Some of these results are doubtful; see the notes after them.", "values": {"neel_temperature_K": 34, "mean_field_temperature_K": 209, "curie_weiss_temperature_K": -227, "model_keeps_the_order": true, "magnon_bandwidth_meV": 23, "fastest_magnon_speed_km_per_s": 15, "slowest_magnon_speed_km_per_s": 0.23, "mean_spins_with_what_they_induce_μB": {"Mn": 4.91}, "chief_couplings": [{"pair": "Mn–Mn", "distance_Å": 4.2, "neighbours": 2, "spins": "opposed", "J_meV": -26.0}, {"pair": "Mn–Mn", "distance_Å": 6.45, "neighbours": 2, "spins": "parallel", "J_meV": -1.2}, {"pair": "Mn–Mn", "distance_Å": 7.7, "neighbours": 4, "spins": "opposed", "J_meV": -1.1}, {"pair": "Mn–Mn", "distance_Å": 9.1, "neighbours": 4, "spins": "half opposed", "J_meV": -0.09}]}, "structure": {"cell": {"a": 4.202, "b": 17.714, "c": 12.548}, "sites": [["La", "4a", 0, 0.1141, 0], ["La", "4a", 0, 0.1324, 0.3548], ["Mn", "4a", 0, 0.4574, 0.2689], ["Sn", "4a", 0, 0.1825, 0.6539], ["Se", "4a", 0, 0.004, 0.1898], ["Se", "4a", 0, 0.2873, 0.9947], ["Se", "4a", 0, 0.3226, 0.3332], ["Se", "4a", 0, 0.336, 0.6755], ["Se", "4a", 0, 0.4844, 0.9501]], "relaxed_in": "r²SCAN+rVV10", "starting_structure": "a calculated one from the Alexandria database"}, "ground_state": {"method": "r²SCAN+rVV10", "program": "dft", "energy_above_hull_meV_per_atom": 39, "magnetic_order": "antiferromagnetic"}, "notes_on_the_results": {"notes": ["In this calculation it is an insulator.", "All of one atom's couplings add up to: Mn +54.1 meV. In such a sum each counts as positive where it favours this order. The model fades them out between 7 and 14 Å, and each sum is of the faded ones, though the chief couplings are given whole. In the model, parallel spins lie 56 meV per spin above this order, with the structure held.", "This order isn't quite stable in the model, but cooling it in UppASD finds nothing that is lower by a thousandth of its energy.", "In one direction its order has next to no stiffness, since its layers or chains are hardly coupled or since couplings cancel, and a lone layer or chain of such spins never quite orders. So the Monte Carlo's figure is only an estimate: the temperature at which the order spreads across the finite sample that was simulated, or across one of its layers. Whether and where the real crystal orders would depend on its anisotropy and on quantum fluctuations, which are left out.", "The response is on a k-mesh of 45 points, with a smearing of 0.05 eV.", "For Cr, Mn, Fe and Ni, r²SCAN's couplings are usually too strong (judging by Alaei et al., arXiv:2504.15764). Classical spins order too low, which partly hides that in the temperature."]}, "run_times": {"this_property": ["r²SCAN single point (36 atoms, 20 k-points, spin-polarised, light settings): 24 s on 16 vCPUs (AMD EPYC).", "r²SCAN single point with exchange couplings (36 atoms, 45 k-points, spin-polarised): 16 min on 60 vCPUs (Intel Xeon).", "UppASD, classical Heisenberg Monte Carlo temperature scan with the model's ground state and spin waves (4 spins and 100 couplings per cell, supercells of some thousands of spins): 1.7 min on 2 vCPUs (AMD EPYC).", "UppASD, classical Heisenberg Monte Carlo temperature scan with the model's ground state and spin waves, repeated with runs 16 times as long (4 spins and 100 couplings per cell, supercells of some thousands of spins): 7.8 min on 4 vCPUs (AMD EPYC).", "Together these used 17 vCPU-hours."]}}